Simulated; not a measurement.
{"formula": "C12H13NO", "space_group": "P2_1", "property": "refractive index and optical absorption", "method": {"name": "r²SCAN+rVV10 by independent particles, moved to HSE06's gap, without excitons, local fields, phonons or spin–orbit coupling", "program": "dft", "known_error": "In our tests on three crystals of molecules or rare-gas atoms the refractive index was 6 to 9% too high, partly because their relaxed cells are denser than the measured ones."}, "notes": ["Local fields, which are strong in a molecule or a molecular ion, would lower the index most along its bonds, and can halve the birefringence, though they hardly changed a carbonate's.", "The onsets rest on HSE06's gap, which is too narrow in such crystals, and leave out excitons, which lower a real edge and so take back much of that error, or reverse it. In our two tests, that gap lay 0.3 and 0.4 eV above the measured edge of absorption.", "Coordinates of k are in the reciprocal axes of the conventional cell.", "The remaining notes are on the crystal's structure and ground state.", "In a crystal of molecules, the gap in r²SCAN+rVV10 was typically 35 to 45% narrower than by G₀W₀ in our tests."], "values": {"refractive_index_at_long_wavelengths": 1.84, "electronic_permittivity": 3.38, "refractive_index_at_589_nm": 1.94, "refractive_index_at_589_nm_by_polarisation": {"along b": 1.76, "at 21° from c": 1.81, "at 32° from a": 2.2}, "birefringence_at_long_wavelengths": 0.359, "birefringence_at_589_nm": 0.444, "abbe_number": 7.8, "onset_of_direct_absorption_at_1_per_μm_eV": 2.77, "onset_above_band_gap_eV": 0.0, "onset_of_direct_absorption_at_10_per_μm_eV": 3.18, "direct_absorption_at_589_nm_per_μm": 0, "efficiency_of_an_ideal_solar_cell_0.5_μm_thick_by_direct_absorption_percent": 6.9}, "structure": {"cell": {"a": 6.902, "b": 8.247, "c": 8.263, "beta": 100.36}, "sites": [["C", "2a", 0.0132, 0, 0.1215], ["C", "2a", 0.0032, 0.1656, 0.5446], ["C", "2a", 0.0481, 0.6077, 0.7631], ["C", "2a", 0.0841, 0.1595, 0.387], ["C", "2a", 0.1236, 0.4586, 0.0204], ["C", "2a", 0.1665, 0.1394, 0.693], ["C", "2a", 0.2439, 0.6629, 0.7917], ["C", "2a", 0.2727, 0.2056, 0.3853], ["C", "2a", 0.3137, 0.518, 0.0472], ["C", "2a", 0.3302, 0.2621, 0.6905], ["C", "2a", 0.376, 0.621, 0.9322], ["C", "2a", 0.4008, 0.27, 0.529], ["H", "2a", 0.0687, 0.7832, 0.4455], ["H", "2a", 0.1137, 0.5753, 0.4595], ["H", "2a", 0.0766, 0.3763, 0.1082], ["H", "2a", 0.1078, 0.1505, 0.8068], ["H", "2a", 0.2166, 0.8398, 0.0705], ["H", "2a", 0.2244, 0.0161, 0.6882], ["H", "2a", 0.2925, 0.7395, 0.6997], ["H", "2a", 0.2786, 0.9266, 0.2595], ["H", "2a", 0.2764, 0.3839, 0.7115], ["H", "2a", 0.3313, 0.2041, 0.2721], ["H", "2a", 0.415, 0.4822, 0.1577], ["H", "2a", 0.4573, 0.2423, 0.7876], ["H", "2a", 0.5266, 0.6642, 0.951], ["O", "2a", 0.4408, 0.836, 0.481], ["N", "2a", 0.1977, 0.9341, 0.1441]], "relaxed_in": "r²SCAN+rVV10", "starting_structure": "a measured one from the Crystallography Open Database"}, "ground_state": {"method": "r²SCAN+rVV10", "program": "dft", "energy_above_hull_meV_per_atom": 151, "magnetic_order": "none"}, "notes_on_the_results": {"notes": ["Every transition is moved up by 0.74 eV, which makes the least direct gap 2.77 eV, as in HSE06. That is also its band gap.", "The transition across r²SCAN+rVV10's least direct gap, at the zone-boundary point k = (0, 0, 0.5), is weak: its Kane energy 2|p|²/m is 0.48 eV, as a mean over polarisations. That is summed over the 2 transitions within about 0.03 eV of the lowest. The first transition at that point whose mean Kane energy is 1 eV or more lies 1.31 eV higher.", "Some polarisation reaches 1 per μm at 2.77 eV, and at 3.13 eV all of them do, a spread of 0.37 eV. The first polarisation lies at 42° from c and the last at 28° from a, 87° apart.", "Up to 10 eV, the mean ε₂, smoothed by 0.1 eV, has 5 peaks, of which the lowest in energy and the most prominent are 2.1 at 3.4 eV, 3.8 at 4.5 eV, 2.9 at 5.1 eV and 1.5 at 6.4 eV.", "Sunlight (AM1.5G) offers 3.4 mA/cm² above the band gap of 2.77 eV, of which a film 500 nm thick on a mirror, with no reflection at its front, absorbs 3.1. With only the radiative loss of a perfect absorber with that gap, a film's efficiency would be 6.9%.", "The remaining notes are on the crystal's structure and ground state.", "Its volume ends 5% smaller than in the measured structure from which it began. The calculation leaves out thermal and zero-point expansion."]}, "run_times": {"this_property": ["HSE06 single point with band energies (54 atoms, 24 k-points, bands at 4 k-points): 49 s on 16 vCPUs (Intel Xeon).", "r²SCAN+rVV10 single point with independent-particle optics (54 atoms, 40 k-points, 192 bands, k·p interpolation between the k-points): 40 s on 16 vCPUs (Intel Xeon).", "r²SCAN+rVV10 single point with independent-particle optics (54 atoms, 40 k-points, 1 k-point for the optics, 68 empty bands): 35 s on 16 vCPUs (Intel Xeon).", "Together these used 33 vCPU-minutes."]}}